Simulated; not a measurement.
{"formula": "CuV5O12", "space_group": "C2", "property": "electric field gradients and quadrupole couplings", "method": {"name": "r²SCAN+U (U = 1 eV on V)", "program": "dft", "known_error": "In our tests on 74 crystals, none a known magnet or with a U, 83 quadrupole couplings lay typically 10% from the measured ones, but small ones can be far off, and in four salts with nearly degenerate d orbitals Fe's Mössbauer splittings were mostly 1.6 to 3 times too large."}, "notes": ["The gradients are for atoms at rest. Vzz is the tensor's principal value of largest size. A coupling is the size of eQVzz/h, for the isotope's tabulated quadrupole moment Q (Stone, IAEA, INDC(NDS)-0833, 2021). A site's number counts its element's sites in the structure's order.", "The gradients are those of the magnetic state, whose order, uneven filling of the orbitals or slight distortion can give a site a gradient or an asymmetry that the structure's symmetry forbids. Where it makes a site's atoms differ, the largest is given. An NQR line leaves out the hyperfine field of that order, which would split it.", "The remaining notes are on the crystal's structure and ground state.", "r²SCAN binds monovalent Cu in oxides too weakly against divalent Cu and the metal, by about 0.1 eV for each Cu atom in our test against measurement. So it makes Cu₂O unstable against CuO and Cu, though the real one is stable.", "In our tests on oxides, the gap in r²SCAN with a U missed measured ones by 0.5 eV on average, and was about as often too wide as too narrow.", "r²SCAN+U can choose the wrong magnetic order, or give one to a crystal that really has none."], "caution": "Some of these results are doubtful; see the notes after them.", "values": {"sites": {"Cu": {"Vzz_1e21_V_per_m2": 2.38, "asymmetry": 0.7, "Vzz_axis": "at 84° to its shortest bond (to O)", "isotope": "63Cu", "quadrupole_coupling_size_MHz": 12.7, "highest_NQR_line_MHz": 6.82}, "V1": {"Vzz_1e21_V_per_m2": -6.77, "asymmetry": 0.03, "isotope": "51V", "quadrupole_coupling_size_MHz": 8.51, "highest_NQR_line_MHz": 1.82}, "V2": {"Vzz_1e21_V_per_m2": -3.25, "asymmetry": 0.86, "isotope": "51V", "quadrupole_coupling_size_MHz": 4.08, "highest_NQR_line_MHz": 0.806}, "V3": {"Vzz_1e21_V_per_m2": -4.18, "asymmetry": 0.51, "isotope": "51V", "quadrupole_coupling_size_MHz": 5.25, "highest_NQR_line_MHz": 1.1}, "O1": {"Vzz_1e21_V_per_m2": -4.89, "asymmetry": 0.15, "isotope": "17O", "quadrupole_coupling_size_MHz": 3.03, "highest_NQR_line_MHz": 0.905}, "O2": {"Vzz_1e21_V_per_m2": -2.67, "asymmetry": 0.56, "isotope": "17O", "quadrupole_coupling_size_MHz": 1.66, "highest_NQR_line_MHz": 0.471}, "O3": {"Vzz_1e21_V_per_m2": 3.69, "asymmetry": 0.23, "isotope": "17O", "quadrupole_coupling_size_MHz": 2.28, "highest_NQR_line_MHz": 0.678}, "O4": {"Vzz_1e21_V_per_m2": 3.16, "asymmetry": 0.31, "isotope": "17O", "quadrupole_coupling_size_MHz": 1.95, "highest_NQR_line_MHz": 0.576}, "O5": {"Vzz_1e21_V_per_m2": 3.98, "asymmetry": 0.17, "isotope": "17O", "quadrupole_coupling_size_MHz": 2.47, "highest_NQR_line_MHz": 0.736}, "O6": {"Vzz_1e21_V_per_m2": 3.41, "asymmetry": 0.8, "isotope": "17O", "quadrupole_coupling_size_MHz": 2.11, "highest_NQR_line_MHz": 0.578}}}, "structure": {"cell": {"a": 9.858, "b": 8.831, "c": 5.806, "beta": 109.63}, "sites": [["Cu", "2a", 0, 0.9966, 0], ["V", "2b", 0, 0.8258, 0.5], ["V", "4c", 0.1978, 0.4965, 0.4838], ["V", "4c", 0.2063, 0.3143, 0.9979], ["O", "4c", 0.1119, 0.8308, 0.8728], ["O", "4c", 0.121, 0.9877, 0.4283], ["O", "4c", 0.1305, 0.4122, 0.1954], ["O", "4c", 0.1357, 0.6752, 0.4658], ["O", "4c", 0.1457, 0.3914, 0.6949], ["O", "4c", 0.1551, 0.1371, 0.987]], "relaxed_in": "r²SCAN+U (U = 1 eV on V)", "starting_structure": "a calculated one from the Materials Project"}, "ground_state": {"method": "r²SCAN+U", "program": "dft", "energy_above_hull_meV_per_atom": 20, "magnetic_order": "ferromagnetic"}, "notes_on_the_results": {"notes": ["By Löwdin's projections, Cu's d orbitals hold 9.56 electrons, and dxy + dx²−y² − (dxz + dyz)/2 − dz² is −0.12, with z along the axis of Vzz. These counts move charge from anions to cations, so they compare only between sites with like neighbours, and to about 0.03 electron. A positive imbalance makes Vzz more positive, but uneven p orbitals, which aren't counted, often outweigh it.", "Where the asymmetry is near 1, Vzz's sign and axis say little.", "The remaining notes are on the crystal's structure and ground state.", "The crystal's relaxation began in space group C2 with 36 atoms in the primitive cell, and ended within 0.03 Å of a smaller cell in that group.", "The electrons with a U may settle in several states, and this is the lowest that a search found in this cell."]}, "run_times": {"this_property": ["r²SCAN+U single point with electric field gradients (36 atoms, 120 k-points, spin-polarised): 4.4 min on 16 vCPUs (AMD EPYC).", "r²SCAN+U single point (36 atoms, 120 k-points, spin-polarised): 5.7 min on 16 vCPUs (Intel Xeon).", "Together these used 2.7 vCPU-hours."]}}